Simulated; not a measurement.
{"film": "amorphous Ga–Zn oxide (Ga:Zn = 2:1)", "defect": "two H in an oxygen vacancy", "method": "Plane-wave PAW DFT in VASP 6.6.1, with the potentials In_d, Ga_d_GW, Zn, O and H, at 450 eV, in a periodic amorphous cell of about 72 metal atoms, made self-consistent at the one k-point (¼, ¼, ¼). Each run begins with a rough one in PBEsol, which in a charged cell gives a BRMIX warning, as it starts from neutral atoms. Every run is a single point at a structure that r²SCAN relaxed in our DFT code, in a cell that a learned potential had quenched. A defect's structure is a minimum from a search about one site. It needn't be the lowest there, nor its charge the stable one. The cell has one defect for about 100 O, and a uniform background cancels any charge. Its O are matched to the perfect film's by the least movement, which also names any vacant site, and a distance from the defect is from the nearest of that site and its H. r²SCAN and LAK are meta-GGAs, and HSE06 is a screened hybrid. A shift is a core electron's binding energy, as XPS sees it, less its element's mean in the perfect cell. An initial-state shift has no hole, and is that of the depth of r²SCAN's 1s level, for the metals too. A shift with the hole comes from the cost in total energy of taking an electron from one atom's O 1s, In 3d, Ga 2p or Zn 2p shell and out of the cell, while the valence electrons relax, without spin, and the atoms and the other core electrons are held. That cost less the 1s level's depth is set against its mean over eight O, or two atoms of that metal, drawn at random from the perfect cell, and the difference is added to the initial-state shift. A defect's cell is aligned with the perfect one on the levels of the half of the atoms that lie furthest from the defect. The atoms described are any hydroxyl's O, the nearest metal to any H on metal and, where electrons are trapped, the nearby metal or pair of metals whose spheres gain most s electrons in r²SCAN. Beside an H, those must also match the metals that hold the electrons in our DFT code. If that leaves no O or no metal, the most changed one is added, which is that within 4 Å whose 1s level the defect moves most, up or down. In, Ga and Zn count as bonded to O within 2.65, 2.35 and 2.5 Å, and to H within 2.45, 2.2 and 2.25, and H to O within 1.3.", "film's_making": "The film is modelled by 8 cubic, periodic and stoichiometric cells of 168 atoms, with no surface and no hydrogen of their own. A learned potential cooled each from a melt, at 10 K/ps from 1,900 to 700 K, at no pressure. r²SCAN relaxed the cells to zero pressure, though a cube keeps a shear stress of about 1 GPa, and aged them: it put a vacancy (neutral, and +2) or a proton at each O, or a hydride beside each metal atom, relaxed, undid that and relaxed again, and kept any form that was over 0.04 eV lower with no O–O or metal–metal bond. A wider search can still find lower ones. A sputtered or ALD film isn't made so, and its structure may differ.", "known_errors": "An initial-state shift can have the wrong sign beside a defect: in our first 450 or so defects, r²SCAN's hole added 0.4 to 1.0 eV at a hydroxyl, and took 0.3 to 1.0 eV from a metal with trapped electrons, 0.2 ± 0.1 from a hydride's metal and 0.1 ± 0.2 from an O beside a vacancy. Beside a charged defect that was alone, with no free carriers, the shifts would be roughly 0.2 eV higher for each positive charge and lower for each negative one, which can be 100% of them, and that isn't added. The few drawn atoms leave the zero of the shifts with a hole unsure by about 0.04 eV, or 8% of a shift of 0.5 eV. In five defects' cells, a cutoff of 600 eV or four k-points moved r²SCAN's shifts by at most 0.01 eV, or 2% of their mean size. Between gases, such shifts were within about 5% of those of PySCF with all electrons, though each metal had only two or three gases. No larger cell was tried, and no second code has repeated a film.", "lab_check": "Against hydroxyls' measured O 1s shifts in eight crystalline hydroxides and oxyhydroxides, r²SCAN's were 14% (0.16 eV) off on average, mostly too small, which passes our bar of 25%. LAK's and HSE06's were 12% off. In amorphous InGaZnO₄, ZnGa₂O₄ and ZnAl₂O₄, seven separations of O 1s from a metal's line, less the same in that metal's own oxide, were 92% (0.23 eV) off in r²SCAN, which misses that bar, though the sources themselves scatter by 0.1 to 0.3 eV. The shifts of metal–metal bonds in GaSe and InSe had the right sign and were 33% too small, but are too few for a test. No shift at a vacancy or a hydride was checked.", "series": "XPS shifts: pairs of H in oxygen vacancies in amorphous Ga–Zn oxide (Ga:Zn = 2:1)", "cell": {"name": "cell 2, site 156", "atoms_with_no_defect": "Ga48 Zn24 O96", "side_Å": 12.77, "film's_density_g/cm³": 5.08}, "charge": "0", "hydrogen_is": "two H on metals", "metals_about_the_vacant_site_in_the_perfect_film": "Ga3", "atoms_within_4_Å_of_the_defect_or_described_below,_by_their_numbers_in_this_cell,_xyz_in_Å": "the vacant site: 0.20 -0.70 0.03; H 167: 0.00 0.00 0.00; H 168: -0.21 0.73 2.53; Ga 12: 1.11 1.52 2.79; Ga 37: -1.36 -0.77 -0.18; Ga 44: -2.02 1.21 2.51; O 152: -0.53 -2.52 -0.62; Ga 38: 1.10 -2.10 -1.42; O 150: 2.44 -1.05 -0.69; O 79: -1.30 2.88 2.20; O 146: -2.05 0.15 4.04; O 139: -0.20 -1.73 2.69; Zn 56: 0.31 2.47 -0.16; O 125: 2.25 0.08 2.46; Zn 60: -0.54 -1.02 4.56; O 96: -2.47 -0.16 1.23; O 76: 1.49 1.71 -1.62; O 164: 0.99 0.10 5.03; O 147: -2.25 -0.26 -1.73; O 131: -1.58 2.33 -0.53; O 99: 1.71 2.48 1.22; Ga 5: 1.61 -1.64 2.61; O 116: 1.35 3.00 3.85; O 80: 1.06 -1.26 -3.07; Ga 16: 2.88 0.49 -1.53; Ga 26: -2.11 1.55 -2.13; O 130: 2.49 -2.73 1.50; Ga 39: -1.49 -3.00 2.43; O 100: -2.61 -3.01 0.95; Zn 70: 3.85 -1.61 0.64; O 134: -3.71 2.07 1.78; Ga 2: -1.37 -4.20 -0.08; Ga 31: -2.50 3.32 0.76; O 122: 2.14 -3.68 -1.59; Ga 9: -3.41 -1.12 4.04", "atoms": [{"line": "O 1s of atom 152", "is": "the most changed O within 4 Å", "neighbours_(and_how_many_O_each_metal_has)": "Ga at 1.86 Å (4 O), Ga at 1.95 Å (5 O), Ga at 1.99 Å (3 O)", "from_the_defect_Å": 2.07, "in_the_perfect_film": "Ga at 1.85 Å (5 O), Ga at 1.94 Å (5 O), Ga at 1.97 Å (5 O)", "moved_from_there_Å": 0.5, "initial-state_shift_in_r²SCAN_eV": 0.57, "of_which_the_change_from_the_perfect_film_eV": 0.7, "shift_with_the_hole_eV": {"r²SCAN": 0.47, "LAK": 0.5, "HSE06": 0.5}}, {"line": "Ga 2p of atom 37", "is": "the nearest metal to an H on metal", "neighbours": "O at 1.86, 1.90 and 1.99 Å; H at 1.57 Å; nearest metal Ga at 3.06 Å", "from_the_defect_Å": 1.57, "in_the_perfect_film": "O at 1.87, 1.92, 1.94, 1.97 and 2.18 Å; nearest metal Ga at 2.94 Å", "moved_from_there_Å": 0.56, "initial-state_shift_in_r²SCAN_eV": 0.23, "of_which_the_change_from_the_perfect_film_eV": -0.07, "shift_with_the_hole_eV": {"r²SCAN": 0.06, "LAK": 0.09, "HSE06": 0.06}}, {"line": "Ga 2p of atom 12", "is": "the nearest metal to an H on metal", "neighbours": "O at 1.83, 1.87 and 1.94 Å; H at 1.56 Å; nearest metal Zn at 2.85 Å", "from_the_defect_Å": 1.56, "in_the_perfect_film": "O at 1.82, 1.82, 1.85 and 1.93 Å; nearest metal Zn at 2.81 Å", "moved_from_there_Å": 0.23, "initial-state_shift_in_r²SCAN_eV": 0.31, "of_which_the_change_from_the_perfect_film_eV": 0.24, "shift_with_the_hole_eV": {"r²SCAN": 0.11, "LAK": 0.13, "HSE06": 0.09}}], "other_atoms_within_4_Å": {"columns": "the atom (and its neighbours), its distance from the defect in Å, its initial-state shift in r²SCAN, and the change in that from the perfect film, in eV", "rows": ["Ga 44 (4 O and 1 H, was 4 O) 1.87 0.45 0.43", "Ga 38 (4 O, was 5 O) 2.21 0.34 0.36", "O 150 (Ga2Zn) 2.38 -0.02 0.30", "O 79 (Ga2Zn) 2.43 -0.36 -0.28", "O 146 (Ga2Zn) 2.45 0.30 0.05", "O 139 (Ga2Zn) 2.46 0.31 0.23", "Zn 56 (4 O, was 5 O) 2.49 0.20 0.36", "O 125 (Ga3) 2.55 0.28 -0.15", "Zn 60 (4 O) 2.70 0.57 0.24", "O 96 (Ga3) 2.75 0.18 -0.09", "O 76 (Ga2Zn) 2.79 0.25 0.08", "O 164 (Ga2Zn) 2.85 0.26 0.00", "O 147 (Ga2Zn) 2.85 -0.01 -0.01", "O 131 (Ga2Zn) 2.86 -0.01 -0.06", "O 99 (Ga2Zn2) 2.91 0.40 0.54", "Ga 5 (4 O) 2.99 0.15 0.35", "O 116 (Ga2Zn) 3.06 0.03 0.06", "O 80 (Ga3) 3.27 0.10 0.33", "Ga 16 (4 O) 3.30 -0.15 0.10", "Ga 26 (4 O) 3.38 -0.26 -0.06", "O 130 (GaZn2) 3.39 -0.25 0.36", "Ga 39 (4 O) 3.73 0.54 -0.03", "O 100 (Ga3, was Ga4) 3.75 0.08 -0.41", "Zn 70 (4 O) 3.81 -0.14 -0.04", "O 134 (Ga4, was Ga2) 3.82 -0.14 -0.31", "Ga 2 (5 O) 3.84 0.15 0.20", "Ga 31 (5 O, was 4 O) 3.88 -0.08 -0.38", "O 122 (Ga3) 3.91 0.87 0.45", "Ga 9 (4 O) 4.00 0.61 -0.08"]}, "initial-state_shifts_in_r²SCAN_of_the_cell's_95_O": {"mean_change_from_the_perfect_film_of_the_18_within_4_Å_eV": 0.1, "greatest_eV": {"here": 0.91, "at_the_same_sites_in_the_perfect_film": 0.93}, "number_over_+0.8_eV": {"here": 3, "at_the_same_sites_in_the_perfect_film": 3}}, "mean_seconds_for_one_hole_on_16_vCPUs,_with_the_last_two_starting_from_r²SCAN's_orbitals": {"the start in PBEsol": 279, "r²SCAN": 355, "LAK": 410, "HSE06": 3047}, "run_times": ["r²SCAN ground state, with core levels and field gradients, in VASP, 2 runs (168 to 169 atoms): 451 to 652 s each on 16 vCPUs (Intel Xeon).", "single points with a core hole in r²SCAN, then LAK, then HSE06, in VASP, 3 runs (169 atoms): 3,459 to 4,534 s each on 16 vCPUs (AMD EPYC, Intel Xeon).", "LAK ground state, with core levels and field gradients, in VASP (169 atoms): 712 s on 16 vCPUs (Intel Xeon).", "HSE06 ground state, with core levels and field gradients, in VASP (169 atoms): 3,909 s on 16 vCPUs (Intel Xeon)."]}